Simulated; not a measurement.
{"formula": "ThNbN3", "space_group": "Cmcm", "property": "orbital make-up of the electronic states", "method": {"name": "r²SCAN, with Löwdin's projections of the states", "program": "our DFT code", "known_error": "In our tests on 61 crystals, our DFT code and VASP agreed within 0.05 eV on a centre and 1 point on a share nine times in ten, but another choice of orbitals often changes a share by 10 to 60% of itself, and typically moves a centre by 0.1 eV, or by 0.3 for an early metal's d and 0.7 for a metal's p."}, "notes": ["Our DFT code projects the states on free atoms' orbitals, made orthogonal by Löwdin's method, and our own script averages over energy, so counts and shares are approximate.", "A shell's centre is the mean energy of the middle 80% of its filled states, over all its element's atoms, and its marks are the means around their 10% and 90% points. Its count includes its share of the bonds, so a formally empty shell has one too.", "What a shell has below the lowest energy that is counted, as in the 2s bands of N, O and F, is left out, so its count can be short.", "Energies are from the valence-band top, and states are counted down to −12 eV. A shell may have gaps between its marks, so its centre is a mean and needn't be a level. Weight in a distant band can pull a mark far out, and the centre too.", "The shares of the highest filled and the lowest empty state are means over any states that are degenerate with them. Those within 0.3 eV can differ, since a flatter band nearby can outweigh that state.", "In reality the 5f states of Th are much changed by spin–orbit coupling and by correlation, which are left out, so their figures are only a rough guide.", "The rest of the states lies in shells that aren't named, such as most elements' outer s, or in no orbital, as between the atoms. Most metals' empty p shells aren't projected on, so their neighbours' counts and shares take in part of that weight.", "The d shell of Th is wide enough to take in part of the neighbours' states, so its weight in the filled states can be too high.", "The f shell of Th is empty in the free atom, so its count is mixed in from other states, and its weight in the filled states depends much on the projection.", "r²SCAN puts the empty f levels of Th too low, so their share of the lowest empty states can be too high.", "These states are calculated without spin–orbit coupling, which would split Th 5f and Th 6d.", "The remaining notes are on the crystal's structure and ground state.", "The gap in r²SCAN is typically 20 to 30% too narrow, by our tests."], "caution": "The crystal's structure or ground state is in some doubt; see the notes after the results.", "values": {"filled_shells": {"Th 6d": {"electrons_per_atom": 1.5, "centre_eV": -3.71, "lower_mark_eV": -4.8, "upper_mark_eV": -2.1}, "Th 5f": {"electrons_per_atom": 0.6, "centre_eV": -2.41, "lower_mark_eV": -4.0, "upper_mark_eV": -1.3}, "Nb 4d": {"electrons_per_atom": 2.9, "centre_eV": -3.77, "lower_mark_eV": -4.8, "upper_mark_eV": -2.3}, "N 2p": {"electrons_per_atom": 3.9, "centre_eV": -3.0, "lower_mark_eV": -4.6, "upper_mark_eV": -1.2}}, "shares_within_0.3_eV_of_the_valence_band_top_percent": {"N 2p": 90, "Nb 4d": 4, "Th 5f": 2, "Th 6d": 1, "the rest": 3}, "shares_within_0.3_eV_of_the_conduction_band_bottom_percent": {"Nb 4d": 51, "Th 6d": 21, "Th 5f": 16, "N 2p": 10, "the rest": 2}, "shares_of_the_highest_filled_state_percent": {"N 2p": 94, "Th 5f": 3, "Nb 4d": 1, "the rest": 3}, "shares_of_the_lowest_empty_state_percent": {"Nb 4d": 51, "Th 6d": 25, "Th 5f": 15, "N 2p": 7, "the rest": 2}}, "structure": {"cell": {"a": 3.666, "b": 13.453, "c": 6.075}, "sites": [["Th", "4c", 0, 0.1758, 0.25], ["Nb", "4c", 0, 0.4302, 0.25], ["N", "4c", 0, 0.9927, 0.25], ["N", "8f", 0, 0.3367, 0.0136]], "relaxed_in": "r²SCAN", "starting_structure": "a calculated one from the Open Quantum Materials Database"}, "ground_state": {"method": "r²SCAN", "program": "our DFT code", "energy_above_hull_meV_per_atom": 48, "magnetic_order": "none"}, "notes_on_the_results": {"notes": ["The remaining notes are on the crystal's structure and ground state.", "The crystal lies 48 meV per atom above another structure of this formula, one built by analogy with a form of ThTaN₃, in space group Pmn2_1."]}, "run_times": {"this_property": ["Our DFT code, r²SCAN single point with density of states (10 atoms, 196 k-points, 2,304-point k-mesh for the density of states): 21 s on 16 vCPUs (AMD EPYC)."]}}